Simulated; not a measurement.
{"formula": "CaWO4", "space_group": "I4_1/a", "property": "point defect", "of": {"defect": "O vacancy"}, "method": {"name": "DD-RSH-CAM supercell at one k-point, with the atoms held where r²SCAN left them after a search in PBEsol, and corrected for its size", "program": "VASP 6.6.1, with our DFT code for the band gap and the permittivities, and pydefect 0.10.1 for the correction", "known_error": "Seven anion vacancies' levels were 0.2 eV from measured ones on average."}, "notes": ["The remaining notes are on the crystal's structure and ground state.", "In a wide-gap oxide of Ti, V, Nb, Ta, Mo or W, the gap in r²SCAN is typically 0 to 15% below the measured edge of absorption, by our tests."], "caution": "Some of these results are doubtful; see the notes after them.", "structure": {"origin_choice": 2, "cell": {"a": 5.243, "c": 11.341}, "sites": [["Ca", "4a", 0, 0.25, 0.125], ["W", "4b", 0, 0.25, 0.625], ["O", "16f", 0.1535, 0.0087, 0.711]], "relaxed_in": "r²SCAN", "starting_structure": "a calculated one from the Materials Project"}, "values": {"host_band_gap_eV": 7.34, "stable_charges": [2, 1, 0], "further_charges_may_be_stable": true, "transition_levels": [{"charges": "+2/+1", "above_valence_band_eV": 3.32, "below_conduction_band_eV": 4.01}, {"charges": "+1/0", "above_valence_band_eV": 4.6, "below_conduction_band_eV": 2.74}]}, "ground_state": {"method": "r²SCAN", "program": "our DFT code", "energy_above_hull_meV_per_atom": 0, "magnetic_order": "none"}, "notes_on_the_results": {"notes": ["Charges from +2 to 0 were calculated, in a supercell of 60 atoms whose images lie 10.0 Å apart. There, at one mean-value k-point, away from Γ, VASP relaxed six defect structures with PBEsol, and then, with r²SCAN, the best at each charge that the defect held. A relaxation stops, often at its first step in the second functional, once it is predicted to gain under 4 meV more in the first or 8 meV in the second, and that gain is counted. One that runs out of steps may have up to 50 meV left. The size correction (after Kumagai and Oba) uses a static permittivity of 9.3 to 10.9 by axis. Of two sites it is on the one that is lowest at a charge of +2, by 0.01 eV in PBEsol. Its other charges were started only there, and on another site its levels may differ.", "VASP then ran DD-RSH-CAM on three of the defect's structures and on the perfect cell, with the atoms held. Those are the states that were stable in r²SCAN or might become so, and the hybrid hasn't tested any other charge. The valence-band top is the perfect cell's highest level, moved by r²SCAN's step from its k-point to the true top, and the gap of 7.3 eV is DD-RSH-CAM's by our DFT code. These values leave out spin–orbit coupling, which narrows the ground state's gap by 0.04 eV. DD-RSH-CAM's share of exact exchange falls from 100% at short range to 28% at long range, which is the inverse of the crystal's electronic permittivity, and is half way between at 0.3 Å. Where a band edge is made of d levels whose shell isn't full, DD-RSH-CAM's gap can be far too wide: by 1 to 3 eV in the monoxides from MnO to NiO (Liu et al., 2020, J. Phys.: Condens. Matter 32, 015502). In our tests it is 0.7 eV too wide in TiO₂, whose shell is empty, and in LiCoO₂, whose cobalt has no moment, it is 6.5 eV where HSE06 gives 4.2.", "As the Fermi level rises through the gap, the defect's charge goes from +2 to +1, then 0. (+2/+1) lies 3.32 eV above the valence-band top and 4.01 eV below the conduction-band bottom. (+1/0) lies 4.60 eV above the valence-band top and 2.74 eV below the conduction-band bottom. No negative state was found to be stable in the gap.", "Counting from the valence-band top, the study from r²SCAN's energies, in HSE06's gap of 5.7 eV, has (+2/+1) at 2.41 eV; (+1/0) at 3.63 eV. That puts (+2/+1) 3.27 eV and (+1/0) 2.06 eV below HSE06's conduction-band bottom.", "At a charge of +2, its nearest W (at first 1.79 Å away) moves about 0.4 Å outwards. At a charge of +1, with one unpaired electron and 81% of the atoms' spin on one W, its nearest W (at first 1.79 Å away) moves about 0.05 Å outwards. At a charge of 0, its nearest W (at first 1.79 Å away) moves by under 0.05 Å on average.", "At a charge of +1, DD-RSH-CAM leaves a force of 1.1 eV/Å, net of any in the perfect cell, on an atom, so that state might gain up to some tenths of an eV by relaxing.", "No run was made at a negative charge, since the search stops where PBEsol shows no level of the defect's own for more electrons, so such a state isn't ruled out.", "The remaining notes are on the crystal's structure and ground state.", "The crystal's relaxation began in space group C2/c with 12 atoms in the primitive cell, and ended within 0.03 Å of the higher symmetry of space group I4_1/a.", "An estimate puts this formula's other structure higher. It rests on a stored DFT result in our DFT code's r²SCAN+rVV10, shifted by a fit to the scale of our DFT code's r²SCAN. Only the shift depends on a structure that a learned potential relaxed."]}, "run_times": {"this_property": ["Our DFT code, r²SCAN DFPT permittivity and Born charges with their ground state (12 atoms, 60 k-points, 60-point k-mesh for the density and further k-points of its own for the field's response): 10 s on 16 vCPUs (AMD EPYC).", "Our DFT code, RPA@r²SCAN dielectric matrix at one q-point with its ground state (12 atoms, 6 k-points, 650 empty bands, 150 eV screening cutoff): 10 s on 16 vCPUs (AMD EPYC).", "Our DFT code, DD-RSH-CAM single point (12 atoms, 32 k-points): 19 s on 16 vCPUs (AMD EPYC).", "Our DFT code, DD-RSH-CAM's screened stand-in single point with band energies (12 atoms, 32 k-points, bands at 2 k-points): 36 s on 16 vCPUs (AMD EPYC).", "Our DFT code, r²SCAN single point, 2 runs (12 atoms): 8 s (60 k-points) and 14 s (245 k-points) on 4 vCPUs (AMD EPYC).", "Our DFT code, HSE06 single point with band energies (12 atoms, 32 k-points, bands at 2 k-points): 32 s on 16 vCPUs (AMD EPYC).", "Our DFT code, r²SCAN single point with band energies (12 atoms, 128 k-points, bands at 4 k-points): 10 s on 4 vCPUs (AMD EPYC).", "Our DFT code, r²SCAN DFPT Γ-point phonons, permittivity and Born charges with their ground state (12 atoms, 60 k-points, 60-point k-mesh for the density and further k-points of its own for the field's response): 18 s on 16 vCPUs (AMD EPYC).", "pydefect, finite-size charge corrections, 9 runs: 2 to 3 s each on 4 vCPUs (AMD EPYC), summing to 20 s.", "Its runs, timed or not, include those on the perfect crystal, and the semilocal search for the defect's structures."]}}